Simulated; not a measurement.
{"formula": "Zr2Pd3Au3", "space_group": "R32", "property": "Bader charges", "method": {"name": "r²SCAN, with Bader's analysis of the density", "program": "our DFT code", "known_error": "In our tests on over 100 crystals, our DFT code's and VASP's mean charges of an element differed by 0.01 e in the median, and by about 0.3 e at most, in perchlorates, where our DFT code's match a calculation with all the electrons."}, "notes": ["A Bader charge is not an oxidation state: in a salt it's usually smaller, and in an alloy it also counts how the atoms share the space.", "Our own script averages the atoms' charges, and gives any maximum of the density on a bond between two like atoms of a non-metal or metalloid to those atoms.", "Electrons between the atoms, as in an electride, count as an atom's unless the density has a maximum there.", "The values leave out spin–orbit coupling."], "structure": {"cell": {"a": 7.352, "c": 8.954}, "sites": [["Zr", "6c", 0, 0, 0.2477], ["Pd", "9d", 0.2495, 0, 0], ["Au", "9e", 0.747, 0, 0.5]], "relaxed_in": "r²SCAN", "starting_structure": "a calculated one from the Alexandria database"}, "values": {"mean_charges_e": {"Zr": 1.83, "Pd": -0.51, "Au": -0.71}, "mean_basin_volumes_Å3": {"Zr": 12.9, "Pd": 17.8, "Au": 20.1}}, "ground_state": {"method": "r²SCAN", "program": "our DFT code", "energy_above_hull_meV_per_atom": 38, "magnetic_order": "none"}, "run_times": {"this_property": ["Our DFT code, r²SCAN single point with Bader charges (8 atoms, 686 k-points): 43 s on 4 vCPUs (AMD EPYC)."]}}